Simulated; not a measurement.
{"material": "amorphous Zn₄₈Al₂₆In₁₉Sn₇ oxide", "family": "amorphous oxide semiconductors", "design": {"base": "Zn", "second": "In", "second_percent": 19, "third": "Al", "third_percent": 26, "fourth": "Sn", "fourth_percent": 7}, "nominal_atomic_percent": {"Al": 11.33, "In": 8.28, "O": 56.43, "Sn": 3.05, "Zn": 20.92}, "method": "The learned potential PET-MAD-S 1.6 cooled 6 melts of about 101 atoms (starting temperature 3100 to 3500 K) at 68 to 76 K/ps, with its pressure corrected to DFT's, to 45% of their starting temperature, and then to 300 K in a few ps. r²SCAN+rVV10 then relaxed each glass's atoms and volume at 0 K. Springs kept the hot anions from pairing. So fast a quench leaves more disorder than a real glass has, and the composition may really crystallise or unmix. VASP then calculated the cells in r²SCAN+rVV10 at one k-point, without spin. A cell counts as relaxed if no force is over 0.15 eV/Å. A learned potential proposes how the ions follow a strain or a field, and directions in which it slides are pinned. That can leave one cell's modulus a fifth too high. The moduli are Voigt's averages, an upper bound. Neighbours are counted within 1.32 times the cation's usual distance to its three nearest anions, and their means are over the cations. The mean bond length averages each kind of bond's median. The formation energy is from the elements' crystals and molecules, whose runs had their own cutoff and k-meshes, with no correction. The electrons' responses are plain r²SCAN's. ε∞ is from our DFT code, by perturbation theory on a 3×3×3 mesh, with the cells as VASP had relaxed them. The ions' part of κ is VASP's, with Born charges from a finite field at one k-point. The spectrum is VASP's, of independent electrons on a 3×3×3 mesh, with the empty bands raised by HSE06's shift. Tauc's line is fitted where α is 30,000 to 200,000 per cm, and no gap is given where it ends well below the cells' lowest transitions. The index is at 633 nm, from our DFT code's ε∞, with that spectrum's dispersion.", "check_against_measurements": {"summary": "Against measurements on dense films and bulk glasses of oxides and oxynitrides, this method's mean error, and its root-mean-square error in a change, were: density 1% low and 5% (45 cases); Young's modulus 18% low and 21% (29 cases); index 1% high and 3% (34 cases); dielectric constant κ 3% low and 37% (76 cases); Tauc gap 13% low and 23% (31 cases, and 1 with no value). Over amorphous materials of all sorts, they were 1% high and 2% for 50 bond lengths, and 1% high and 13% for 53 coordination numbers. No formation energy or thermal conductivity was compared. Those cases had ε∞ from VASP's finite field at one k-point, so the index and κ with our DFT code's ε∞ haven't been compared with measurements.", "properties": {"density": {"bar": "met", "least_change_taken_as_resolved": "12%"}, "Young's modulus": {"bar": "missed, with an error in a change of 21% (23% among films), against a bar of 11% and 64% for predicting no change", "least_change_taken_as_resolved": "26%"}, "refractive index": {"bar": "missed, with an error in a change of 4.1% among films, against a bar of 3.5% and 19% for predicting no change", "least_change_taken_as_resolved": "7%"}, "dielectric constant κ": {"bar": "missed, with an error in a change of 37% (45% among films), against a bar of 15% and 90% for predicting no change", "least_change_taken_as_resolved": "57%"}, "mean bond length": {"bar": "missed, with an error in a change of 2.7% among films, against a bar of 2% and 22% for predicting no change", "least_change_taken_as_resolved": "4%"}, "mean coordination number": {"bar": "missed, with an error in a change of 13% (15% among films), against a bar of 10% and 69% for predicting no change", "least_change_taken_as_resolved": "17%"}}}, "density_g_per_cm3": {"mean": 5.275, "standard_error": 0.063, "cells": 6}, "youngs_modulus_gpa": {"mean": 105.156, "standard_error": 4.444, "cells": 6}, "refractive_index": {"mean": 1.984, "standard_error": 0.013, "cells": 4}, "static_dielectric_constant": {"mean": 12.29, "standard_error": 0.722, "cells": 4}, "mean_coordination": {"mean": 4.585, "standard_error": 0.044, "cells": 6}, "mean_bond_length_angstrom": {"mean": 1.978, "standard_error": 0.002, "cells": 6}, "formation_energy_ev_per_atom": {"mean": -2.079, "standard_error": 0.01, "cells": 6}, "reuss_lower_bound_on_youngs_modulus_gpa": 95.613, "neighbours": {"Al": {"O": {"number": 4.319, "median_distance_angstrom": 1.778}}, "In": {"O": {"number": 5.412, "median_distance_angstrom": 2.145}}, "O": {"Al": {"number": 0.869, "median_distance_angstrom": 1.778}, "In": {"number": 0.805, "median_distance_angstrom": 2.145}, "Sn": {"number": 0.28, "median_distance_angstrom": 2.042}, "Zn": {"number": 1.589, "median_distance_angstrom": 1.991}}, "Sn": {"O": {"number": 5.333, "median_distance_angstrom": 2.042}}, "Zn": {"O": {"number": 4.291, "median_distance_angstrom": 1.991}}}, "notes_on_the_results": {"remarks": ["HSE06's highest filled and lowest empty levels at Γ, which may be a defect's, lie 2.71, 2.54, 2.86, 2.69 eV apart in the cells. It puts the six levels on each side of the gap 1.22 eV further apart, on average, than r²SCAN does.", "No Tauc gap is given, since the fitted line ends below the cells' lowest transitions.", "The cells' own indices are 1.994, 1.949, 1.983, 2.009, and those cells' mean density is 5.260 g/cm³."]}, "run_times": ["r²SCAN response to a field in our DFT code, 4 runs (101 atoms): 24 to 31 s each on one H100."]}